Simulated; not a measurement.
{"guest": "Mg", "face": "W(110)", "about": "Mg in place of W, from the face inwards. That bears on whether it gathers at the face of a growing film of W, or is buried in it.", "method": "Plane-wave PAW DFT in VASP 6.6.1, with its usual datasets at 450 eV. rev-vdW-DF2 made the structures, from the proposals of the learned potential PET-MAD. RPBE, BEEF-vdW and r²SCAN+rVV10 are single points on those, with all lengths scaled to each one's own lattice. The face is an ideal one, in a small cell with no other defect, and energies are electronic unless they say otherwise. The slab is W48, 11.1 Å thick with its lowest 16 atoms held, in a cell of 0.57 nm² by 24.7 Å. Its k-mesh is 3×3 for structures and 5×5 for energies, which are extrapolated from a Gaussian smearing of 0.2 eV, and have a dipole correction. The slab's runs have no spin, and each state was tested for a magnet from one start in rev-vdW-DF2. Against rev-vdW-DF2's, lengths are +0.8% in RPBE, +0.5% in BEEF-vdW, -0.1% in r²SCAN+rVV10. The guest is counted from solid Mg, and the atom that it replaces from solid W.", "search": "One W atom was replaced in each of 3 of its planes. At each site, PET-MAD relaxed 32 starts up to 1.5 Å off the site, and DFT the lowest one or two that stayed within 2.4 Å of it and left the other atoms on theirs. Any structure in which whole planes of the film had slid was set aside, even if lower, since these values are for the unfaulted film. The guest may be lower between the atoms, on top of the face, or where a neighbour has filled the site, none of which is sought here, and nor is any barrier.", "known_errors": ["Our check against measurements, mostly quoted ones, had only lone atoms in pure metals, with no halogen and only two on a lattice site. It added the interstitials' zero-point energies. For the deepest H's energy against the enthalpy of solution in the bulk, in 14 cases (H), rev-vdW-DF2 was off by a mean 0.11 eV (24% of their mean size), and by 21% in the changes between them, which met our mark. The first figure is 42% in RPBE, 52% in BEEF-vdW and 23% in r²SCAN+rVV10. For the face's state against the deepest, beside the enthalpy of segregation, in 15 cases (C, S, Si and H), rev-vdW-DF2 was off by a mean 0.29 eV (23% of their mean size), and by 56% in the changes between them, which missed our mark. The first figure is 25% in RPBE, 25% in BEEF-vdW and 30% in r²SCAN+rVV10. Those on a lattice site were off by 0.70 eV (50%) and 0.75 eV (79%), against measurements that we had marked beforehand as weak.", "In random samples, the differences between a case's states and tops moved by a mean 0.01 eV (1% of their mean size) and at most 0.10 eV, in 174 cases, with two more k-points each way in rev-vdW-DF2. Lone atoms' formation energies then moved by a mean 0.01 eV (1% of their mean size) and at most 0.14 eV, in 171 cases. The Bader charges' grid wasn't tested.", "Our DFT code, a second code with its own datasets, differed on the energies between states and tops by a mean 0.02 eV (1% of their mean size) and at most 0.14 eV, in 122 cases, and in r²SCAN+rVV10 by a mean 0.02 eV (1% of their mean size) and at most 0.15 eV, in 122 cases. It didn't repeat the formation energies.", "On lattice sites, a larger slab moved those differences in rev-vdW-DF2 by a mean 0.11 eV (13% of their mean size) and at most 0.53 eV, in 18 cases, and the formation energies by a mean 0.09 eV (5% of their mean size) and at most 0.59 eV, in 20 cases.", "Between the atoms, a larger slab moved those differences in rev-vdW-DF2 by a mean 0.08 eV (4% of their mean size) and at most 0.37 eV, in 9 cases, and the formation energies by a mean 0.05 eV (4% of their mean size) and at most 0.20 eV, in 9 cases.", "With three times the starts, on the same potential, 1 of 119 states and 1 of 15 tops were new or over 0.05 eV lower."], "sites": [{"site_under_the_outermost_atoms_Å": 0.0, "the_guest_lies": "in the site", "formation_energy_eV": {"rev-vdW-DF2": -0.26, "RPBE": -0.09, "BEEF-vdW": -0.15, "r²SCAN+rVV10": -0.12, "range": "0.17 eV, 110% of their mean size", "signs": "agree"}, "energy_over_that_at_4.4_Å_eV": {"rev-vdW-DF2": -1.45, "RPBE": -1.33, "BEEF-vdW": -1.41, "r²SCAN+rVV10": -1.47, "range": "0.14 eV, 10% of their mean size", "signs": "agree"}, "in_rev-vdW-DF2": {"move_off_the_site_Å": 0.61, "height_over_the_clean_face's_outermost_atoms_Å": 0.61, "nearest_neighbours_Å": {"W": [2.9, 2.9, 2.9, 2.9, 3.18, 3.18, 3.19, 3.19, 3.54, 3.54]}, "bader_charge_e": 1.34, "largest_move_of_a_film_atom_Å": 0.09, "it_and_its_neighbours_Å": "Mg 0.00 0.00 0.61; W -0.02 -2.83 -0.03; W -2.66 -0.96 -0.03; W 2.66 0.96 -0.03; W 0.02 2.83 -0.03; W 2.54 -1.80 0.00; W -2.54 1.80 0.00; W 1.29 -0.91 -2.16; W -1.29 0.91 -2.16; W -1.28 -1.81 -2.15; W 1.28 1.81 -2.15"}}, {"site_under_the_outermost_atoms_Å": 2.2, "the_guest_lies": "in the site", "formation_energy_eV": {"rev-vdW-DF2": 1.27, "RPBE": 1.34, "BEEF-vdW": 1.35, "r²SCAN+rVV10": 1.45, "range": "0.18 eV, 13% of their mean size", "signs": "agree"}, "energy_over_that_at_4.4_Å_eV": {"rev-vdW-DF2": 0.09, "RPBE": 0.11, "BEEF-vdW": 0.09, "r²SCAN+rVV10": 0.11, "range": "0.02 eV, of values near zero", "signs": "agree"}, "in_rev-vdW-DF2": {"move_off_the_site_Å": 0.0, "height_over_the_clean_face's_outermost_atoms_Å": -2.17, "nearest_neighbours_Å": {"W": [2.78, 2.78, 2.78, 2.78, 2.79, 2.79, 2.79, 2.79, 3.05, 3.05, 3.15, 3.15, 3.15, 3.15]}, "bader_charge_e": 1.5, "largest_move_of_a_film_atom_Å": 0.11, "it_and_its_neighbours_Å": "Mg 0.00 0.00 -2.17; W 2.62 0.93 -2.16; W 0.01 2.78 -2.16; W -2.62 -0.93 -2.16; W -0.01 -2.78 -2.16; W 1.37 -0.97 0.06; W -1.37 0.97 0.06; W -1.31 0.93 -4.45; W 1.31 -0.93 -4.45; W 1.27 1.80 -0.06; W -1.27 -1.80 -0.06; W -2.57 1.82 -2.16; W 2.57 -1.82 -2.16; W 1.29 1.82 -4.40; W -1.29 -1.82 -4.40"}}, {"site_under_the_outermost_atoms_Å": 4.4, "the_guest_lies": "in the site", "formation_energy_eV": {"rev-vdW-DF2": 1.19, "RPBE": 1.23, "BEEF-vdW": 1.26, "r²SCAN+rVV10": 1.34, "range": "0.15 eV, 12% of their mean size", "signs": "agree"}, "in_rev-vdW-DF2": {"move_off_the_site_Å": 0.01, "height_over_the_clean_face's_outermost_atoms_Å": -4.43, "nearest_neighbours_Å": {"W": [2.78, 2.78, 2.78, 2.78, 2.78, 2.78, 2.79, 2.79, 3.13, 3.13, 3.15, 3.15, 3.15, 3.15]}, "bader_charge_e": 1.49, "largest_move_of_a_film_atom_Å": 0.04, "it_and_its_neighbours_Å": "Mg 0.00 0.00 -4.43; W 1.32 -0.93 -6.69; W -1.32 0.93 -6.69; W 0.01 2.78 -4.42; W -2.62 -0.94 -4.42; W 2.62 0.93 -4.42; W -0.01 -2.78 -4.42; W -1.31 0.93 -2.14; W 1.31 -0.93 -2.14; W -1.28 -1.81 -6.63; W 1.28 1.81 -6.63; W 1.28 1.82 -2.19; W -1.28 -1.82 -2.19; W -2.57 1.82 -4.42; W 2.57 -1.82 -4.42"}}], "run_times": ["rev-vdW-DF2 single points on a crystal at several volumes in VASP, 2 runs (1 to 2 atoms): 403 to 495 s each on 16 vCPUs (AMD EPYC).", "RPBE single points on a crystal at several volumes in VASP, 2 runs (1 to 2 atoms): 21 to 32 s each on 16 vCPUs (AMD EPYC).", "BEEF-vdW single points on a crystal at several volumes in VASP, 2 runs (1 to 2 atoms): 228 to 449 s each on 16 vCPUs (AMD EPYC, Intel Xeon).", "r²SCAN+rVV10 single points on a crystal at several volumes in VASP, 2 runs (1 to 2 atoms): 94 to 168 s each on 16 vCPUs (AMD EPYC).", "a search with the learned potential PET-MAD, 4 runs (48 atoms): 27 to 45 s each on 16 vCPUs (AMD EPYC, Intel Xeon).", "rev-vdW-DF2 relaxation of a slab in VASP, with the learned potential PET-MAD choosing the steps, 5 runs (48 atoms): 688 to 1,247 s each on 16 vCPUs (AMD EPYC, Intel Xeon).", "rev-vdW-DF2 single point on a slab in VASP, with Bader's charges by critic2, 4 runs (48 atoms): 531 to 1,146 s each on 16 vCPUs (AMD EPYC).", "RPBE, BEEF-vdW and r²SCAN+rVV10 single points on a slab in VASP, 4 runs (48 atoms): 2,260 to 4,275 s each on 16 vCPUs (AMD EPYC).", "rev-vdW-DF2 test for spin in VASP, 4 runs (48 atoms): 1,117 to 5,958 s each on 16 vCPUs (AMD EPYC, Intel Xeon)."]}